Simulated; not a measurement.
{"formula": "ScNbNi2Sn2", "space_group": "R3m", "property": "lattice thermal conductivity", "of": {"temperature_K": 300}, "method": {"name": "the phonons' Boltzmann equation with three-phonon, four-phonon and isotope scattering, and wave-like tunnelling between branches, on forces from r²SCAN", "program": "The DFT code, phono3py 4.13 and FourPhonon 1.3, with our own scripts for the force constants", "known_error": "In our test of r²SCAN near 300 K on 44 crystals that are bonded in three dimensions, it lay typically 13% above single crystals' measured values and 50% above polycrystals', and one in ten was off by a factor of 2."}, "notes": ["The conductivity is a mean over directions, for the perfect lattice as it is at 0 K, whether or not that survives to this temperature.", "The force constants were fitted to the forces in 186 randomly displaced supercells, with Born charges found by perturbation theory with r²SCAN.", "The strongest bonds set the cubic forces' share, which says little of a loosely held atom.", "The carriers' medians are weighted by the heat that each mode carries, and that of the free path needn't be the product of the other two. These medians follow whichever modes still carry the heat, so more scattering can raise them.", "Branches are counted from the lowest at each wavevector.", "The phonons' mesh has 2,025 wavevectors, and a listed mode's share of the heat is that of all its equivalent wavevectors together. The modes nearest Γ also stand for the longer waves that the mesh misses, so their shares, and those of the lowest frequencies, depend on the mesh.", "Tunnelling between branches is in the conductivity, and is left out of the shares of the heat and of the medians.", "The grains' walls are taken to scatter every phonon. The values by axis within one grain include tunnelling.", "The crystal is taken as perfectly ordered, and any mixing of its elements on one kind of site, as in a solid solution, would usually lower the conductivity, and greatly if their masses differ widely.", "An element's sites are numbered in the order in which the structure lists them.", "Wavevectors q are in the reciprocal axes of the conventional cell.", "The values leave out spin–orbit coupling.", "The remaining notes are on the crystal's structure and ground state.", "In an intermetallic compound, boride, carbide or silicide of a transition metal, the gap in r²SCAN can be too wide as well as too narrow."], "structure": {"cell": {"a": 4.255, "c": 20.932}, "sites": [["Sc", "3a", 0, 0, 0], ["Nb", "3a", 0, 0, 0.4976], ["Ni", "3a", 0, 0, 0.3787], ["Ni", "3a", 0, 0, 0.8703], ["Sn", "3a", 0, 0, 0.2492], ["Sn", "3a", 0, 0, 0.7491]], "relaxed_in": "r²SCAN", "starting_structure": "a calculated one from the Materials Project"}, "values": {"conductivity_W_per_m_K": 12, "conductivity_by_axis_W_per_m_K": {"a": 12, "b": 12, "c": 10}, "isotopically_pure_conductivity_W_per_m_K": 12, "conductivity_in_100_nm_grains_W_per_m_K": 6.8, "conductivity_by_axis_within_one_100_nm_grain_W_per_m_K": {"a": 7.2, "b": 7.2, "c": 6.0}, "frequency_below_which_heat_is_carried_in_100_nm_grains_cm-1": {"50%": 87, "90%": 165}, "percent_of_heat_by_the_lowest_three_branches_in_100_nm_grains": 69, "lattice_thermal_diffusivity_mm2_per_s": 5.5, "isochoric_heat_capacity_MJ_per_m3_K": 2.12, "heat_carriers": {"median_free_path_nm": 60, "median_speed_km_per_s": 2.9, "median_lifetime_ps": 19, "percent_of_heat_capacity_that_carries_half_the_heat": 1.5}, "frequency_below_which_heat_is_carried_cm-1": {"50%": 70, "90%": 134}, "percent_of_heat_by_frequency_cm-1": {"0 to 20": 5, "20 to 40": 18, "40 to 60": 16, "60 to 80": 19, "80 to 100": 17, "100 to 120": 10, "120 to 140": 6, "140 to 160": 2, "160 to 180": 3, "over 180": 4}, "percent_of_heat_by_branch": {"1": 25, "2": 27, "3": 28, "4": 5, "5": 5, "6": 3, "7 to 18": 6}, "modes_that_carry_the_most_heat": [{"branch": 3, "at": "q = (1/15, 0, 0)", "equivalent_wavevectors": 6, "frequency_cm-1": 33, "speed_km_per_s": 5.5, "lifetime_ps": 96, "percent_of_heat": 5.2}, {"branch": 3, "at": "q = (0, 1/15, 1/3)", "equivalent_wavevectors": 6, "frequency_cm-1": 44, "speed_km_per_s": 5.3, "lifetime_ps": 51, "percent_of_heat": 2.2}, {"branch": 3, "at": "q = (0, 0, 1/3)", "equivalent_wavevectors": 2, "frequency_cm-1": 29, "speed_km_per_s": 5.3, "lifetime_ps": 130, "percent_of_heat": 2.1}, {"branch": 3, "at": "q = (1/15, 1/15, 1/3)", "equivalent_wavevectors": 12, "frequency_cm-1": 64, "speed_km_per_s": 5.2, "lifetime_ps": 29, "percent_of_heat": 1.9}, {"branch": 1, "at": "q = (1/15, 0, 0)", "equivalent_wavevectors": 6, "frequency_cm-1": 19, "speed_km_per_s": 3.1, "lifetime_ps": 110, "percent_of_heat": 1.9}, {"branch": 2, "at": "q = (1/15, 0, 0)", "equivalent_wavevectors": 6, "frequency_cm-1": 20, "speed_km_per_s": 3.3, "lifetime_ps": 93, "percent_of_heat": 1.8}, {"branch": 3, "at": "q = (1/15, 1/15, 0)", "equivalent_wavevectors": 6, "frequency_cm-1": 57, "speed_km_per_s": 5.2, "lifetime_ps": 47, "percent_of_heat": 1.7}, {"branch": 3, "at": "q = (1/15, 0, 1/3)", "equivalent_wavevectors": 6, "frequency_cm-1": 45, "speed_km_per_s": 5.5, "lifetime_ps": 35, "percent_of_heat": 1.6}], "heat_capacity_weighted_anharmonic_linewidth_percent_of_frequency": 0.6, "cubic_forces_at_classical_thermal_displacements_percent_of_harmonic": 13, "four_phonon_percent_of_heat_carrying_phonons_scattering": 3, "tunnelling_percent_of_conductivity": 1}, "ground_state": {"method": "r²SCAN", "program": "dft", "energy_above_hull_meV_per_atom": 0, "magnetic_order": "none"}, "notes_on_the_results": {"notes": ["The conductivity would be 3% higher without four-phonon scattering, and 1% lower in the relaxation-time approximation.", "Our own correction for the longest sound waves, which phono3py's mesh samples poorly, gives 9% of the conductivity.", "By the fitted force constants, the lowest optical mode at Γ is 121 cm⁻¹, moving the atoms mostly perpendicular to c, with 62% of its kinetic energy on Sn (35% on Sn2 and 27% on Sn1) and 30% on Ni (15% on Ni2 and 15% on Ni1); and the lowest mode of the waves that double the cell, at q = (0, 0, 3/2), is 72 cm⁻¹, moving the atoms mostly perpendicular to c, with 45% of its kinetic energy on Sn (27% on Sn1 and 18% on Sn2), 31% on Nb and 24% on Ni (19% on Ni2). A mode can be low because its atoms are heavy, so these shares needn't show which atom is held most loosely.", "A separate calculation of its harmonic spectrum, by frozen waves, found no imaginary mode at its own wavevectors."]}, "run_times": {"this_property": ["Drawing of randomly displaced supercells: 1 s on 4 vCPUs (AMD EPYC).", "r²SCAN single point, 184 runs: from 10 s (18 atoms, 16 k-points) to 34 s (30 atoms, 16 k-points) on 4 vCPUs (AMD EPYC), summing to 67 min.", "r²SCAN single point, 6 runs (30 atoms): from 11 s (18 k-points) to 25 s (36 k-points) on 16 vCPUs (AMD EPYC), summing to 90 s.", "r²SCAN DFPT permittivity and Born charges with their ground state (6 atoms, 242 k-points, further k-points of its own for the field's response): 20 s on 16 vCPUs (AMD EPYC).", "phono3py and FourPhonon, phonon Boltzmann transport with three-phonon scattering and randomly sampled four-phonon processes, after a fit of force constants to given forces (6 atoms, 2,025 three-phonon q-points): 2.2 min on 16 vCPUs (Intel Xeon).", "Together these used 5.6 vCPU-hours."]}}